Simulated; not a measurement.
{"formula": "IrTe6I3", "space_group": "R-3c", "property": "lattice thermal conductivity", "of": {"temperature_K": 600}, "method": {"name": "the phonons' Boltzmann equation with three-phonon, four-phonon and isotope scattering, and wave-like tunnelling between branches, on forces from r²SCAN+rVV10", "program": "The DFT code, phono3py 4.13 and FourPhonon 1.3, with our own scripts for the force constants", "known_error": "Our test against measurement left out runs that failed such a check."}, "notes": ["The crystal is taken as perfectly ordered, and any mixing of its elements on one kind of site, as in a solid solution, would usually lower the conductivity, and greatly if their masses differ widely.", "Wavevectors q are in the reciprocal axes of the conventional cell. After ≡ comes the shortest equivalent one.", "The values leave out spin–orbit coupling.", "The remaining notes are on the crystal's structure and ground state.", "Without spin–orbit coupling, a narrow gap in r²SCAN+rVV10 of a compound of Sb, Te, Hg or Tl can be too wide as well as too narrow.", "With spin–orbit coupling a gap in r²SCAN+rVV10 is usually too narrow, so it needn't be nearer the real one than the gap without."], "caution": "Some of these results are doubtful; see the notes after them.", "values": {"conductivity_W_per_m_K": null}, "structure": {"cell": {"a": 15.447, "c": 10}, "sites": [["Ir", "6a", 0, 0, 0.25], ["Te", "36f", 0.0684, 0.1632, 0.0959], ["I", "18e", 0.7309, 0, 0.25]], "relaxed_in": "r²SCAN+rVV10", "starting_structure": "a calculated one from the Materials Project"}, "ground_state": {"method": "r²SCAN+rVV10", "program": "dft", "energy_above_hull_meV_per_atom": 0, "magnetic_order": "none"}, "notes_on_the_results": {"notes": ["The conductivity isn't settled, since much of the heat would pass by tunnelling between modes, which this method overestimates in a crystal of weakly bound layers, chains or molecules.", "The solution itself came to 0.51 W/(m K), as a mean over directions. That and the figures below may be far off, and count as no values. The force constants were fitted to the forces in 70 randomly displaced supercells, with Born charges found by perturbation theory with r²SCAN.", "By direction, the solution came to 0.27 W/(m K) in the plane of a and b, and 1.00 along c. The lowest isn't settled, since much of it is tunnelling between modes, which this method overestimates across weakly bound layers or chains.", "The heat capacity is 1.19 MJ/(m³ K). In displacements as large as classical thermal motion's, the cubic forces are 25% of the harmonic ones. The strongest bonds set that figure, which says little of a loosely held atom. Over all the modes, most of which carry little heat, the phonons' widths are on average 4.4% of their frequencies, and would be 2.2% without four-phonon scattering. Four-phonon collisions make 24% of the scattering of those that carry the heat.", "Half of the heat is carried by phonons below 34 cm⁻¹, and nine tenths below 97, in a spectrum that reaches 178. Half is carried by free paths of over 5.4 nm, in modes that hold 2.2% of the heat capacity. Half is carried by phonons that are faster than 1.3 km/s, and half by those that live longer than 3.7 ps. These medians follow whichever modes still carry the heat, so more scattering can raise them.", "By frequency, in steps of 20 cm⁻¹ from zero, the shares of the heat are 42, 13, 21, 10, 5, 2 and 3%, with 4% above 140. By branch, counted from the lowest at each wavevector, the first 6 carry 20, 12, 13, 1, 1 and 1%, and the other 54 together 51%.", "These are the 8 modes with the largest shares of the heat on this mesh of 525 wavevectors, each with its number of equivalent wavevectors, its frequency, speed and lifetime, and their joint share: branch 3 at q = (0, 0, 1/7), ×2, 15 cm⁻¹, 3.0 km/s, 34 ps, 3.3%; branch 3 at q = (0, 1/5, 1/7), ×6, 16 cm⁻¹, 2.6 km/s, 17 ps, 3.1%; branch 3 at q = (1/5, 0, 0), ×6, 11 cm⁻¹, 2.2 km/s, 16 ps, 2.4%; branch 2 at q = (1/5, 0, 0), ×6, 6 cm⁻¹, 1.5 km/s, 34 ps, 2.3%; branch 1 at q = (1/5, 0, 0), ×6, 6 cm⁻¹, 1.4 km/s, 34 ps, 2.2%; branch 3 at q = (1/5, 0, 1/7), ×6, 18 cm⁻¹, 2.2 km/s, 13 ps, 1.7%; branch 1 at q = (0, 1/5, 1/7), ×6, 9 cm⁻¹, 1.5 km/s, 26 ps, 1.5%; branch 2 at q = (1/5, 0, 1/7), ×6, 11 cm⁻¹, 1.6 km/s, 22 ps, 1.5%. The modes nearest Γ also stand for the longer waves that the mesh misses, so their shares, and those of the lowest frequencies, depend on the mesh. The four-phonon rates are sampled at random, so the lifetime and share of a mode that is scattered mostly that way can be far off.", "It would be 36% higher without four-phonon scattering, the same with one isotope of each element, and the same by relaxation times. Tunnelling between modes gives 23% of it, or 0.12 W/(m K), which is left out of the shares of the heat above. Our own correction for the longest sound waves, which phono3py's mesh samples poorly, gives 7% of the conductivity. In grains of 100 nm, whose walls scatter every phonon, it is 0.46 W/(m K), or 90% as much. That includes 0.12 W/(m K) of tunnelling, which was calculated again with the walls' scattering added to the modes' widths. Of the heat in those grains, tunnelling aside, half is carried below 40 cm⁻¹ and nine tenths below 102, and the lowest three branches carry 40%. Tunnelling isn't calculated again for the mean values without four-phonon scattering and with one isotope of each element, but is held at 0.12 W/(m K).", "By the fitted force constants, the lowest optical mode at Γ is 21 cm⁻¹, moving the atoms mostly perpendicular to c, with 64% of its kinetic energy on I and 36% on Te; and the lowest mode of the waves that double the cell, at q = (0, 1/2, 1) ≡ (1/2, 1/2, 0), is 13 cm⁻¹, with 63% of its kinetic energy on Te, 20% on I and 17% on Ir. Under 40 cm⁻¹ the fit can be off by tens of cm⁻¹, and can hide a weak instability. A mode can be low because its atoms are heavy, so these shares needn't show which atom is held most loosely.", "At 600 K its phonons are strongly damped. Heat then also shifts their frequencies, which is left out, and can change the value by a third or more.", "A separate calculation of its harmonic spectrum, by frozen waves, found no imaginary mode at its own wavevectors.", "The remaining notes are on the crystal's structure and ground state.", "The ground state's band edges weren't searched for again with spin–orbit coupling, so its gap with that may be too wide."]}, "run_times": {"this_property": ["Drawing of randomly displaced supercells: 2 s on 4 vCPUs (Intel Xeon).", "r²SCAN+rVV10 single point, 74 runs: from 13 s (60 atoms, 4 k-points) to 1.7 min (100 atoms, 4 k-points) on 16 vCPUs, summing to 39 min.", "r²SCAN DFPT permittivity and Born charges with their ground state (20 atoms, 32 k-points, further k-points of its own for the field's response): 2.4 min on 16 vCPUs (AMD EPYC).", "phono3py and FourPhonon, phonon Boltzmann transport with three-phonon scattering and randomly sampled four-phonon processes, after a fit of force constants to given forces (20 atoms, 525 three-phonon q-points): 3.3 min on 16 vCPUs (Intel Xeon).", "Together these used 12 vCPU-hours."]}}